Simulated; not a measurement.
{"material": "amorphous SiO₂/largely crystalline HfO₂ with an oxide layer of 50% In and 50% Sr", "family": "dipole layers between amorphous silica and largely crystalline hafnia", "design": {"dopant": "Sr", "codopant": "In", "share": 50}, "added_cations_1e14_per_cm2": {"In": 3.63, "Sr": 3.63}, "method": "Learned potentials made this structure. NEP89 quenched the two films, and PET-MAD relaxed them, and then, with every mass set to 25 u, melted the middle of the stack at 5000 K, held it at 3200 K for 4.5 ps, cooled it to 1400 K in 9 ps and then to 100 K, and relaxed it. r²SCAN at 500 eV (PAW, Γ point, dipole correction) then relaxed it for up to 12 steps, towards 0.12 eV/Å. Atoms tagged 0 stayed where the potentials put them, and those tagged 2 moved as one body. The undoped stacks' and crystalline oxides' values were calculated beforehand in the DFT code, with the same PAW files. A threshold shift is the vacuum step of a blank, which is the same stack with a layer of HfO₂, less this stack's.", "check_against_measurements": "This method missed its check: for six elements, differences between mean shifts were 0.32 V off, where 0.25 was allowed and predicting no change gives 0.44. That supports a large change's direction, and not its size. The other quantities are unchecked. No measured shift was compared for In. Measured with Sr alone, in other stacks: the most negative of five caps of unknown dose (Kirsch et al., Applied Physics Letters, 2008), whose shifts were 0.25 to 0.6 V in size (Sivasubramani et al., VLSI Symposium 2007).", "limits": "There is no silicon channel, gate metal or fixed charge, and the layer was put at the interface by hand. The potentials have no explicit long-range electrostatics. PET-MAD's energies favour large dipoles more than r²SCAN's do, so it probably exaggerates differences between layers. The slab's free faces can set its gap. The melt's height is fixed by an assumed volume for each oxide, which the added thickness mostly repeats.", "note": "This is one small glass. Its step scatters from glass to glass by 0.6 to 1.2 V, depending on the layer, so only the mean of many is a prediction. A state's shares are as the DFT code divides it among the atoms, and another division would give other shares.", "zero_of_the_shifts": "The blank only adds HfO₂ to HfO₂, which should shift nothing, yet its vacuum step lies 0.26 ± 0.05 V from that of the stack with no layer, for an unknown cause. So the zero of these shifts is unsure by about that much, and those from the blank were mostly more negative than the measured ones.", "threshold_shift_of_all_cells_V": {"mean": -0.814, "standard_error": 0.07, "cells": 127, "mean_from_the_stack_with_no_layer": -0.549}, "r2SCAN": {"vacuum_step_hafnia_less_silica_eV": -0.818, "slab_gap_eV": 3.92, "highest_filled_state_shares": {"Si": 0.0, "O": 0.95, "Hf": 0.05, "Sr": 0.0, "In": 0.0}, "lowest_empty_state_shares": {"Si": 0.05, "O": 0.59, "Hf": 0.06, "Sr": 0.05, "In": 0.25}, "threshold_shift_V": -0.448, "largest_force_left_eV_per_angstrom": 0.097, "dopants": {"In": {"effective_coordination_number": 4.98, "oxygen_bond_angstrom": 2.111, "share_of_its_oxygens_on_Si": 0.39, "share_of_its_oxygens_on_Hf": 0.56}, "Sr": {"effective_coordination_number": 5.75, "oxygen_bond_angstrom": 2.573, "share_of_its_oxygens_on_Si": 0.26, "share_of_its_oxygens_on_Hf": 0.74}}, "Si_O_Si_bridges": 44, "oxygens_on_one_Si": 8, "O_O_bonds": 0}, "structure_from_the_learned_potentials": {"cell_angstrom": [10.5, 10.5, 29.0], "elements": "Si O Si O O O O O O Si O O Si O O O Si O O O Si O O O Si O O O O O Si O Si Si Si Si Si Si O O O O O Si Si O O O Si O O Si O Si Si O O Si O Si O O O O Si O O O O O Si O O O O Hf O O O O Hf O O Hf O Hf Hf O O O O O Hf O Hf O Hf O Hf Hf Hf O Hf O Hf O Hf O Hf O O Hf O O Hf O Hf O O O O O O Hf Hf Hf Hf O O O O Hf O O O O O O O O O Hf O O O O Sr O Sr O O In In Sr O Sr O In O O In O", "tags": "110101100111101110000000111110101111000111001001001010011001101110010001122221121222121211112112111212122211222112112211121112211222222211112212111111111111111111", "positions_angstrom": [[6.436, 4.334, 14.068], [6.811, 5.593, 13.039], [9.562, 9.841, 6.453], [0.25, 8.236, 12.188], [8.583, 8.67, 5.845], [4.786, 1.411, 11.862], [2.079, 0.815, 12.408], [3.155, 3.699, 8.008], [9.185, 4.072, 5.748], [3.36, 5.17, 11.399], [3.234, 0.159, 9.985], [10.045, 10.251, 10.61], [7.844, 8.055, 9.641], [2.905, 9.26, 7.74], [4.092, 8.225, 10.048], [6.178, 3.06, 10.267], [2.941, 9.202, 9.369], [1.441, 1.63, 7.443], [7.373, 2.01, 5.927], [2.531, 6.176, 7.458], [7.741, 3.559, 6.379], [5.068, 5.57, 7.738], [2.299, 7.861, 5.517], [6.284, 1.317, 8.199], [3.266, 1.03, 11.364], [0.838, 3.104, 9.602], [9.469, 7.816, 9.797], [4.502, 4.175, 11.901], [8.24, 0.625, 12.344], [8.574, 0.166, 7.47], [6.978, 6.914, 12.139], [7.752, 3.458, 8.035], [4.204, 8.027, 11.672], [7.118, 2.401, 9.123], [5.491, 2.877, 11.739], [8.49, 0.274, 10.807], [7.122, 0.737, 6.942], [2.515, 6.272, 5.84], [0.587, 4.054, 7.463], [3.522, 9.19, 12.478], [6.473, 3.038, 13.023], [3.474, 5.51, 9.849], [2.121, 0.061, 5.539], [1.067, 1.28, 5.874], [9.725, 7.434, 13.304], [4.037, 5.784, 5.363], [10.129, 0.573, 5.54], [1.516, 8.617, 9.918], [3.575, 5.255, 8.292], [0.416, 9.106, 6.964], [7.554, 4.038, 15.192], [7.108, 8.424, 6.544], [10.139, 5.929, 13.546], [5.492, 5.781, 6.177], [1.964, 9.177, 6.414], [7.549, 9.529, 10.281], [5.672, 7.849, 12.357], [1.657, 3.068, 8.18], [7.347, 8.009, 8.103], [1.353, 3.142, 11.109], [7.14, 6.851, 10.506], [6.373, 9.893, 6.384], [3.478, 6.599, 12.154], [1.837, 4.642, 11.707], [0.062, 8.721, 10.575], [0.985, 2.749, 5.165], [1.237, 5.369, 5.292], [8.292, 1.601, 9.897], [6.233, 7.219, 5.911], [6.572, 4.59, 5.851], [0.334, 4.105, 5.863], [8.279, 7.704, 12.658], [2.811, 2.514, 10.842], [2.384, 8.218, 22.014], [0.621, 3.285, 23.829], [4.132, 7.105, 22.301], [5.878, 5.698, 21.815], [0.638, 1.888, 20.144], [4.234, 1.612, 20.081], [7.637, 0.478, 23.766], [8.465, 2.82, 16.466], [4.128, 3.289, 23.827], [0.627, 0.476, 23.772], [4.126, 1.854, 22.303], [9.534, 4.214, 17.672], [0.632, 7.102, 22.307], [9.161, 5.421, 19.562], [7.624, 3.288, 23.825], [2.04, 7.204, 18.157], [7.637, 6.827, 20.137], [0.761, 9.948, 19.92], [2.08, 1.742, 17.953], [9.375, 4.437, 23.402], [4.248, 8.52, 16.474], [5.89, 5.606, 19.699], [2.371, 0.441, 21.817], [9.434, 0.632, 19.688], [10.056, 3.022, 15.036], [9.46, 9.806, 15.835], [2.374, 4.437, 23.402], [2.437, 0.729, 19.632], [5.876, 2.969, 22.007], [0.371, 8.386, 18.811], [4.125, 5.728, 23.769], [0.622, 1.851, 22.3], [4.139, 8.537, 23.829], [6.043, 2.463, 19.328], [0.598, 6.945, 20.237], [5.878, 4.438, 23.396], [7.632, 8.537, 23.827], [5.883, 8.221, 22.006], [4.41, 8.19, 18.423], [0.443, 4.485, 19.913], [9.376, 5.697, 21.822], [2.151, 5.738, 19.566], [9.459, 6.898, 18.162], [9.386, 9.69, 23.398], [9.386, 8.219, 22.014], [4.831, 4.065, 19.101], [9.624, 1.619, 17.909], [7.431, 4.25, 19.554], [0.637, 8.534, 23.835], [9.0, 9.37, 18.981], [2.606, 9.746, 16.396], [0.628, 3.098, 18.427], [7.628, 1.853, 22.296], [5.885, 9.687, 23.397], [3.591, 0.731, 15.71], [5.863, 9.413, 18.657], [5.88, 0.445, 21.815], [7.624, 5.73, 23.774], [7.632, 7.104, 22.302], [4.129, 0.478, 23.771], [2.374, 2.965, 22.017], [9.381, 0.444, 21.811], [2.369, 5.693, 21.819], [3.008, 9.696, 18.493], [7.758, 8.964, 16.388], [4.049, 6.766, 20.052], [6.576, 2.197, 17.453], [0.626, 5.726, 23.779], [2.384, 9.687, 23.403], [7.697, 1.604, 20.169], [9.375, 2.972, 22.009], [2.116, 8.417, 14.965], [0.175, 0.117, 14.394], [0.472, 6.311, 16.186], [5.852, 6.71, 18.041], [3.902, 6.701, 14.711], [8.306, 1.018, 15.438], [5.044, 4.577, 14.806], [1.661, 9.578, 13.336], [0.759, 4.24, 13.789], [3.579, 3.253, 16.357], [0.228, 2.861, 12.246], [5.976, 0.052, 16.07], [2.084, 4.479, 17.998], [9.494, 1.606, 13.58], [9.797, 8.136, 14.742], [2.154, 4.927, 15.058], [7.515, 8.113, 18.261], [0.541, 9.403, 17.025]]}, "structure_after_r2SCAN": {"cell_angstrom": [10.5, 10.5, 29.0], "elements": "Si O Si O O O O O O Si O O Si O O O Si O O O Si O O O Si O O O O O Si O Si Si Si Si Si Si O O O O O Si Si O O O Si O O Si O Si Si O O Si O Si O O O O Si O O O O O Si O O O O Hf O O O O Hf O O Hf O Hf Hf O O O O O Hf O Hf O Hf O Hf Hf Hf O Hf O Hf O Hf O Hf O O Hf O O Hf O Hf O O O O O O Hf Hf Hf Hf O O O O Hf O O O O O O O O O Hf O O O O Sr O Sr O O In In Sr O Sr O In O O In O", "tags": "110101100111101110000000111110101111000111001001001010011001101110010001122221121222121211112112111212122211222112112211121112211222222211112212111111111111111111", "positions_angstrom": [[6.622, 4.471, 14.013], [6.988, 5.679, 12.946], [9.562, 9.841, 6.453], [0.322, 8.347, 12.123], [8.583, 8.67, 5.845], [4.887, 1.501, 11.84], [2.156, 0.911, 12.214], [3.155, 3.699, 8.008], [9.185, 4.072, 5.748], [3.453, 5.23, 11.395], [3.42, 0.243, 9.881], [10.112, 10.354, 10.549], [7.941, 8.124, 9.602], [2.905, 9.26, 7.74], [4.191, 8.27, 9.985], [6.218, 3.132, 10.248], [3.044, 9.269, 9.348], [1.441, 1.63, 7.443], [7.373, 2.01, 5.927], [2.531, 6.176, 7.458], [7.741, 3.559, 6.379], [5.068, 5.57, 7.738], [2.299, 7.861, 5.517], [6.284, 1.317, 8.199], [3.402, 1.138, 11.241], [0.879, 3.093, 9.617], [9.574, 7.929, 9.704], [4.603, 4.264, 11.932], [8.333, 0.686, 12.338], [8.574, 0.166, 7.47], [7.11, 7.028, 12.104], [7.752, 3.458, 8.035], [4.295, 8.089, 11.608], [7.12, 2.413, 9.117], [5.588, 2.969, 11.742], [8.555, 0.335, 10.799], [7.122, 0.737, 6.942], [2.515, 6.272, 5.84], [0.587, 4.054, 7.463], [3.609, 9.27, 12.38], [6.594, 3.136, 13.008], [3.526, 5.544, 9.84], [2.121, 0.061, 5.539], [1.067, 1.28, 5.874], [9.826, 7.583, 13.27], [4.037, 5.784, 5.363], [10.129, 0.573, 5.54], [1.622, 8.74, 9.939], [3.575, 5.255, 8.292], [0.416, 9.106, 6.964], [7.786, 4.217, 15.09], [7.108, 8.424, 6.544], [10.229, 6.07, 13.48], [5.492, 5.781, 6.177], [1.964, 9.177, 6.414], [7.626, 9.582, 10.261], [5.761, 7.905, 12.292], [1.657, 3.068, 8.18], [7.347, 8.009, 8.103], [1.467, 3.163, 11.101], [7.304, 6.914, 10.493], [6.373, 9.893, 6.384], [3.565, 6.677, 12.112], [1.945, 4.676, 11.7], [0.142, 8.832, 10.521], [0.985, 2.749, 5.165], [1.237, 5.369, 5.292], [8.306, 1.643, 9.882], [6.233, 7.219, 5.911], [6.572, 4.59, 5.851], [0.334, 4.105, 5.863], [8.353, 7.872, 12.684], [2.96, 2.632, 10.731], [2.669, 8.551, 21.912], [0.906, 3.617, 23.727], [4.418, 7.437, 22.198], [6.164, 6.03, 21.713], [0.916, 2.213, 20.048], [4.496, 1.933, 19.984], [7.922, 0.81, 23.664], [8.708, 3.08, 16.436], [4.414, 3.621, 23.725], [0.912, 0.808, 23.669], [4.412, 2.186, 22.2], [9.77, 4.515, 17.601], [0.918, 7.434, 22.205], [9.431, 5.731, 19.476], [7.91, 3.62, 23.723], [2.324, 7.521, 18.046], [7.919, 7.16, 20.029], [1.024, 10.271, 19.802], [2.34, 2.062, 17.861], [9.66, 4.77, 23.3], [4.505, 8.78, 16.369], [6.151, 5.926, 19.611], [2.656, 0.774, 21.715], [9.704, 0.942, 19.595], [10.277, 3.179, 15.008], [9.675, 10.02, 15.761], [2.66, 4.769, 23.3], [2.707, 1.045, 19.526], [6.162, 3.302, 21.905], [0.642, 8.696, 18.716], [4.41, 6.061, 23.666], [0.908, 2.184, 22.198], [4.424, 8.869, 23.727], [6.307, 2.796, 19.281], [0.895, 7.276, 20.136], [6.163, 4.771, 23.294], [7.918, 8.87, 23.724], [6.168, 8.554, 21.903], [4.681, 8.497, 18.324], [0.726, 4.815, 19.813], [9.661, 6.03, 21.719], [2.439, 6.054, 19.458], [9.743, 7.201, 18.07], [9.671, 10.022, 23.296], [9.672, 8.552, 21.911], [5.069, 4.397, 19.07], [9.911, 1.931, 17.835], [7.691, 4.574, 19.492], [0.923, 8.867, 23.732], [9.271, 9.705, 18.813], [2.856, 9.98, 16.283], [0.892, 3.421, 18.341], [7.913, 2.186, 22.194], [6.171, 10.019, 23.295], [3.803, 0.981, 15.599], [6.133, 9.727, 18.521], [6.165, 0.777, 21.713], [7.909, 6.062, 23.672], [7.918, 7.437, 22.199], [4.415, 0.81, 23.668], [2.659, 3.298, 21.915], [9.666, 0.777, 21.708], [2.654, 6.026, 21.717], [3.29, 10.014, 18.384], [7.97, 9.174, 16.258], [4.326, 7.11, 19.956], [6.836, 2.513, 17.413], [0.912, 6.059, 23.677], [2.669, 10.019, 23.3], [7.984, 1.937, 20.071], [9.66, 3.304, 21.906], [2.336, 8.624, 14.888], [0.281, 0.29, 14.241], [0.765, 6.595, 16.098], [6.117, 7.01, 17.939], [4.148, 6.921, 14.651], [8.517, 1.245, 15.442], [5.26, 4.777, 14.777], [1.761, 9.712, 13.24], [0.894, 4.41, 13.74], [3.753, 3.478, 16.214], [0.334, 2.95, 12.239], [6.215, 0.34, 16.093], [2.349, 4.798, 17.892], [9.549, 1.799, 13.532], [10.014, 8.312, 14.682], [2.343, 5.161, 14.924], [7.789, 8.393, 18.159], [0.803, 9.671, 16.904]]}, "run_times": ["melt and quench of 2 cells with the learned potential PET-MAD, 64 runs (162 atoms): 3,182 to 5,678 s each on 4 vCPUs (AMD EPYC, Intel Xeon).", "r²SCAN relaxation, 128 runs (162 atoms): 132 to 921 s each on 16 vCPUs (AMD EPYC, Intel Xeon).", "HSE06 single point, 4 runs (162 atoms): 503 to 770 s each on 16 vCPUs (AMD EPYC)."]}